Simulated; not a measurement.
{"formula": "SrAgRhGe2", "space_group": "I4/mmm", "property": "random alloy", "of": {"alloy": "Sr(Ag1-xRhx)2Ge2", "x": 0.5}, "method": {"name": "r²SCAN on a special quasirandom cell of 60 atoms, at 0 K and without the entropy of mixing", "program": "The DFT code, and icet 4.0 for the arrangement", "known_error": "We have no test on such alloys, and in our tests on eight alloys of two metals, the mixing energy missed the measured or fitted one by 17 meV per atom on average, and by 48 in Cu–Au."}, "notes": ["Neither end member was found to have moments, and the cell was calculated without spin.", "The distances are means over each shared site's 4 nearest atoms.", "The formation energy is relative to fcc Sr (ferromagnetic in r²SCAN, unlike the real metal; the moments lower that metal by about 8 meV per Sr atom), fcc Ag, fcc Rh and diamond Ge."], "values": {"mixing_energy_meV_per_atom": 74.1, "interaction_parameter_eV_per_shared_site": 0.741, "formation_energy_eV_per_atom": -0.533, "density_g_per_cm3": 7.28, "volume_Å3_per_atom": 20.23, "volume_above_vegards_law_percent": -0.2, "mean_nearest_neighbour_distances_Å": {"Ag–Ge": 2.63, "Rh–Ge": 2.48}}, "structure": {"cell": {"a": 4.381, "c": 10.541}, "sites": [["Sr", "2a", 0, 0, 0], [{"Ag": 0.5, "Rh": 0.5}, "4d", 0, 0.5, 0.25], ["Ge", "4e", 0, 0, 0.3742]], "relaxed_in": "r²SCAN", "starting_structure": "one between the relaxed SrAg2Ge2 and SrRh2Ge2, both begun in the structure of SrAg2Ge2, which is a measured one from the Crystallography Open Database"}, "ground_state": {"method": "r²SCAN", "program": "dft", "energy_above_hull_meV_per_atom": 74}, "notes_on_the_results": {"notes": ["The mixing energy takes the end members on their usual meshes, and would be 73.0 meV per atom with them on the cell's own k-points. In our tests on small cells of metals, the k-points left errors of up to 4 meV per atom in the mixing energy.", "The structure is the supercell's average, in SrAg2Ge2's symmetry, and the atoms lie up to 0.25 Å from its sites. A learned potential took the relaxation's first steps, and DFT finished it."]}, "run_times": {"this_property": ["r²SCAN single point, 5 runs (5 atoms): from 6 s (288 k-points, light settings) to 11 s (864 k-points) on 4 vCPUs (AMD EPYC), summing to 43 s.", "r²SCAN relaxation (5 atoms, 400 k-points, 5 steps): 12 s on 4 vCPUs (AMD EPYC).", "r²SCAN single point with band energies (5 atoms, 400 k-points, bands at 184 k-points): 13 s on 4 vCPUs (AMD EPYC).", "The learned potential PET-MAD, first guess at the structure, which DFT may not use (5 atoms): 8 s on 4 vCPUs (AMD EPYC).", "r²SCAN single point, 8 runs (5 atoms): from 7 s (100 k-points, spin-polarised) to 34 s (960 k-points) on 4 vCPUs (AMD EPYC), summing to 1.9 min.", "r²SCAN single point (60 atoms, 80 k-points): 3.9 min on 16 vCPUs (AMD EPYC).", "r²SCAN relaxation, 2 runs (5 atoms, 6 steps): 8 s (147 k-points) and 10 s (400 k-points) on 4 vCPUs (AMD EPYC).", "r²SCAN relaxation (60 atoms, 36 k-points, 5 steps): 3.5 min on 16 vCPUs (AMD EPYC).", "r²SCAN single point with band energies (5 atoms, 512 k-points, bands at 187 k-points): 14 s on 4 vCPUs (AMD EPYC).", "The learned potential PET-MAD, relaxations of the shaken end members, with the choice of their supercell (60 atoms): 29 s on 4 vCPUs (AMD EPYC).", "icet and the learned potential PET-MAD, search for a special quasirandom structure, and its relaxation to start DFT from (60 atoms): 40 s on 4 vCPUs (AMD EPYC).", "Together these used 2.3 vCPU-hours.", "Its runs, timed or not, include those on its pure end members."]}}